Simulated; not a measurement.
{"material": "amorphous Y₀.₈Zr₀.₂O₁.₆ on GaN", "family": "amorphous insulators on GaN and silicon carbide", "design": {"channel": "GaN", "host": "Y", "guest": "Zr", "share": 0.2, "nitrogen": 0}, "what": "one periodic stack of amorphous Y₀.₈Zr₀.₂O₁.₆ and GaN(0001), with two interfaces", "formula": "Ga120Y32Zr8H18N120O73", "method": "Quenched from the melt with the learned potential PET-MAD, and partly relaxed in r²SCAN with the channel's inner planes held. The barriers use this stack's line-up, HSE06 edges for the channel, and dielectric-dependent PBE0 edges for the vibrating glass. The channel is two mirrored halves, whose backs are capped with hydrogen and face each other across a gap.", "check_against_measurements": {"summary": "Barriers for holes were compared with 18 photoemission values from three groups, mostly of simple oxides on GaN. A change of insulator within one group's values was 0.63 eV off, against 1.03 eV for predicting no change, but among the metal oxides alone it was hardly better than predicting no change. Barriers for electrons failed the same check (1.6 eV off, no better than no change), and oxynitrides, the interface's own dipole and the other properties are unchecked.", "properties": {"barrier for holes": {"bar": "missed, with an error in a change of 0.63 eV, where 0.5 was allowed and predicting no change gives 1.03", "least_change_taken_as_resolved": "0.65 eV"}}, "failed": {"barrier for electrons": "an error in a change of 1.63 eV, against a bar of 0.50 and 1.60 for predicting no change"}}, "known_limit": "Against 12 measured cases on GaN and SiC, ten of this method's conduction edges were within about 0.8 eV, as often high as low. MgO's was about 3 eV too low, and that of an oxide of Al and Ti 1.5 eV too high. So a change in the barrier for electrons between insulators was no better than predicting none.", "caveats": ["By our own rule, a cell is partly crystallised if its cations' strongest Bragg peak is over half a perfect crystal's. Glassy ones have 0.15 to 0.4 of it, and some lie between.", "The hybrid's gaps of these glasses can miss those of real films by about 2 eV either way. Silica's is 9.9 eV against a measured 8.9 (Afanas'ev and Stesmans, 2000), and MgO's barriers on GaN are 2.3 eV for holes and 0.1 for electrons, against a measured 1.2 and 2.8 (Supardan and colleagues, 2019)."], "quench_ps": 13.8, "partly_crystallised": false, "strongest_bragg_peak_of_the_cations": 0.234, "barriers_ev": {"electrons": 1.018, "holes": 1.435}, "r2scan_gap_at_one_k_point_ev": 2.428, "largest_force_left_ev_angstrom": 0.083, "structure_from_learned_potential": {"lattice_angstrom": [[9.567, 5.524, 0.0], [-9.567, 5.524, 0.0], [0.0, 0.0, 45.737]], "sites_fractional": [["Ga", 0.9971, 0.5003, 0.6129], ["Ga", 0.1666, 0.8351, 0.6134], ["Ga", 0.9985, 0.9976, 0.6143], ["Ga", 0.1684, 0.3317, 0.6137], ["Ga", 0.3199, 0.6586, 0.6119], ["Ga", 0.3345, 0.1664, 0.6147], ["Ga", 0.5017, 0.4995, 0.6106], ["Ga", 0.6687, 0.828, 0.6133], ["Ga", 0.5009, 0.9954, 0.612], ["Ga", 0.6668, 0.3311, 0.6115], ["Ga", 0.8345, 0.6615, 0.6172], ["Ga", 0.8332, 0.1659, 0.6147], ["N", 0.1602, 0.6671, 0.5981], ["N", 0.3346, 0.0001, 0.5998], ["N", 0.1666, 0.1639, 0.6002], ["N", 0.3313, 0.4982, 0.5988], ["N", 0.4974, 0.8244, 0.6002], ["N", 0.4982, 0.3292, 0.5986], ["N", 0.6727, 0.6661, 0.5993], ["N", 0.8319, 0.9986, 0.6002], ["N", 0.6678, 0.1624, 0.5989], ["N", 0.8322, 0.4997, 0.5991], ["N", 0.9967, 0.8301, 0.6006], ["N", 0.0006, 0.3331, 0.6003], ["Ga", 0.1655, 0.6669, 0.5561], ["Ga", 0.3332, 0.0003, 0.5569], ["Ga", 0.1668, 0.1661, 0.5572], ["Ga", 0.3327, 0.4996, 0.5563], ["Ga", 0.5, 0.8318, 0.5569], ["Ga", 0.4993, 0.3319, 0.5563], ["Ga", 0.6688, 0.6672, 0.5568], ["Ga", 0.8334, 0.0002, 0.5571], ["Ga", 0.6674, 0.1661, 0.5565], ["Ga", 0.8335, 0.5011, 0.5567], ["Ga", 0.9987, 0.8322, 0.5575], ["Ga", 1.0, 0.3333, 0.5572], ["N", 0.0, 0.5, 0.5427], ["N", 0.1667, 0.8333, 0.5427], ["N", 0.0, 0.0, 0.5427], ["N", 0.1667, 0.3333, 0.5427], ["N", 0.3333, 0.6667, 0.5427], ["N", 0.3333, 0.1667, 0.5427], ["N", 0.5, 0.5, 0.5427], ["N", 0.6667, 0.8333, 0.5427], ["N", 0.5, 0.0, 0.5427], ["N", 0.6667, 0.3333, 0.5427], ["N", 0.8333, 0.6667, 0.5427], ["N", 0.8333, 0.1667, 0.5427], ["Ga", 0.0, 0.5, 0.4999], ["Ga", 0.1667, 0.8333, 0.4999], ["Ga", 0.0, 0.0, 0.4999], ["Ga", 0.1667, 0.3333, 0.4999], ["Ga", 0.3333, 0.6667, 0.4999], ["Ga", 0.3333, 0.1667, 0.4999], ["Ga", 0.5, 0.5, 0.4999], ["Ga", 0.6667, 0.8333, 0.4999], ["Ga", 0.5, 0.0, 0.4999], ["Ga", 0.6667, 0.3333, 0.4999], ["Ga", 0.8333, 0.6667, 0.4999], ["Ga", 0.8333, 0.1667, 0.4999], ["N", 0.1667, 0.6667, 0.4859], ["N", 0.3333, 1.0, 0.4859], ["N", 0.1667, 0.1667, 0.4859], ["N", 0.3333, 0.5, 0.4859], ["N", 0.5, 0.8333, 0.4859], ["N", 0.5, 0.3333, 0.4859], ["N", 0.6667, 0.6667, 0.4859], ["N", 0.8333, 1.0, 0.4859], ["N", 0.6667, 0.1667, 0.4859], ["N", 0.8333, 0.5, 0.4859], ["N", 0.0, 0.8333, 0.4859], ["N", 1.0, 0.3333, 0.4859], ["Ga", 0.1667, 0.6667, 0.4431], ["Ga", 0.3333, 1.0, 0.4431], ["Ga", 0.1667, 0.1667, 0.4431], ["Ga", 0.3333, 0.5, 0.4431], ["Ga", 0.5, 0.8333, 0.4431], ["Ga", 0.5, 0.3333, 0.4431], ["Ga", 0.6667, 0.6667, 0.4431], ["Ga", 0.8333, 1.0, 0.4431], ["Ga", 0.6667, 0.1667, 0.4431], ["Ga", 0.8333, 0.5, 0.4431], ["Ga", 0.0, 0.8333, 0.4431], ["Ga", 1.0, 0.3333, 0.4431], ["N", 0.0, 0.5, 0.4291], ["N", 0.1667, 0.8333, 0.4291], ["N", 0.0, 0.0, 0.4291], ["N", 0.1667, 0.3333, 0.4291], ["N", 0.3333, 0.6667, 0.4291], ["N", 0.3333, 0.1667, 0.4291], ["N", 0.5, 0.5, 0.4291], ["N", 0.6667, 0.8333, 0.4291], ["N", 0.5, 0.0, 0.4291], ["N", 0.6667, 0.3333, 0.4291], ["N", 0.8333, 0.6667, 0.4291], ["N", 0.8333, 0.1667, 0.4291], ["Ga", 0.0, 0.5, 0.3863], ["Ga", 0.1667, 0.8333, 0.3863], ["Ga", 0.0, 0.0, 0.3863], ["Ga", 0.1667, 0.3333, 0.3863], ["Ga", 0.3333, 0.6667, 0.3863], ["Ga", 0.3333, 0.1667, 0.3863], ["Ga", 0.5, 0.5, 0.3863], ["Ga", 0.6667, 0.8333, 0.3863], ["Ga", 0.5, 0.0, 0.3863], ["Ga", 0.6667, 0.3333, 0.3863], ["Ga", 0.8333, 0.6667, 0.3863], ["Ga", 0.8333, 0.1667, 0.3863], ["N", 0.1667, 0.6667, 0.3723], ["N", 0.3333, 1.0, 0.3723], ["N", 0.1667, 0.1667, 0.3723], ["N", 0.3333, 0.5, 0.3723], ["N", 0.5, 0.8333, 0.3723], ["N", 0.5, 0.3333, 0.3723], ["N", 0.6667, 0.6667, 0.3723], ["N", 0.8333, 1.0, 0.3723], ["N", 0.6667, 0.1667, 0.3723], ["N", 0.8333, 0.5, 0.3723], ["N", 0.0, 0.8333, 0.3723], ["N", 1.0, 0.3333, 0.3723], ["H", 0.3333, 1.0, 0.35], ["H", 0.1667, 0.1667, 0.35], ["H", 0.3333, 0.5, 0.35], ["H", 0.5, 0.8333, 0.35], ["H", 0.6667, 0.6667, 0.35], ["H", 0.6667, 0.1667, 0.35], ["H", 0.8333, 0.5, 0.35], ["H", 0.0, 0.8333, 0.35], ["H", 1.0, 0.3333, 0.35], ["Ga", 0.9983, 0.5002, 0.0014], ["Ga", 0.1677, 0.8345, 0.9964], ["Ga", 0.0055, 0.0068, 0.0007], ["Ga", 0.1736, 0.3383, 0.9999], ["Ga", 0.3367, 0.6719, 0.0003], ["Ga", 0.3343, 0.168, 0.9992], ["Ga", 0.5047, 0.5041, 0.0007], ["Ga", 0.6684, 0.836, 0.0006], ["Ga", 0.5029, 0.0014, 0.9986], ["Ga", 0.667, 0.3394, 0.0], ["Ga", 0.8376, 0.672, 0.0018], ["Ga", 0.8355, 0.1692, 0.0011], ["N", 0.1667, 0.6693, 0.0131], ["N", 0.3346, 0.9995, 0.0125], ["N", 0.1717, 0.1716, 0.0146], ["N", 0.3384, 0.5055, 0.0141], ["N", 0.5025, 0.8375, 0.0145], ["N", 0.5004, 0.3353, 0.014], ["N", 0.6697, 0.6706, 0.0146], ["N", 0.8354, 0.0028, 0.0142], ["N", 0.6679, 0.1712, 0.0132], ["N", 0.8334, 0.5029, 0.0149], ["N", 0.0057, 0.8385, 0.0137], ["N", 0.0033, 0.3346, 0.0141], ["Ga", 0.167, 0.668, 0.0562], ["Ga", 0.3332, 0.9994, 0.0556], ["Ga", 0.1678, 0.1676, 0.0568], ["Ga", 0.3339, 0.5007, 0.0567], ["Ga", 0.5002, 0.8341, 0.0568], ["Ga", 0.4998, 0.3332, 0.0567], ["Ga", 0.6669, 0.6672, 0.0571], ["Ga", 0.8337, 0.0001, 0.0569], ["Ga", 0.6663, 0.167, 0.0564], ["Ga", 0.8331, 0.5001, 0.0572], ["Ga", 0.0019, 0.8344, 0.0565], ["Ga", 0.0009, 0.3334, 0.0568], ["N", 0.0, 0.5, 0.0708], ["N", 0.1667, 0.8333, 0.0708], ["N", 0.0, 0.0, 0.0708], ["N", 0.1667, 0.3333, 0.0708], ["N", 0.3333, 0.6667, 0.0708], ["N", 0.3333, 0.1667, 0.0708], ["N", 0.5, 0.5, 0.0708], ["N", 0.6667, 0.8333, 0.0708], ["N", 0.5, 0.0, 0.0708], ["N", 0.6667, 0.3333, 0.0708], ["N", 0.8333, 0.6667, 0.0708], ["N", 0.8333, 0.1667, 0.0708], ["Ga", 0.0, 0.5, 0.1136], ["Ga", 0.1667, 0.8333, 0.1136], ["Ga", 0.0, 0.0, 0.1136], ["Ga", 0.1667, 0.3333, 0.1136], ["Ga", 0.3333, 0.6667, 0.1136], ["Ga", 0.3333, 0.1667, 0.1136], ["Ga", 0.5, 0.5, 0.1136], ["Ga", 0.6667, 0.8333, 0.1136], ["Ga", 0.5, 0.0, 0.1136], ["Ga", 0.6667, 0.3333, 0.1136], ["Ga", 0.8333, 0.6667, 0.1136], ["Ga", 0.8333, 0.1667, 0.1136], ["N", 0.1667, 0.6667, 0.1276], ["N", 0.3333, 1.0, 0.1276], ["N", 0.1667, 0.1667, 0.1276], ["N", 0.3333, 0.5, 0.1276], ["N", 0.5, 0.8333, 0.1276], ["N", 0.5, 0.3333, 0.1276], ["N", 0.6667, 0.6667, 0.1276], ["N", 0.8333, 1.0, 0.1276], ["N", 0.6667, 0.1667, 0.1276], ["N", 0.8333, 0.5, 0.1276], ["N", 0.0, 0.8333, 0.1276], ["N", 1.0, 0.3333, 0.1276], ["Ga", 0.1667, 0.6667, 0.1704], ["Ga", 0.3333, 1.0, 0.1704], ["Ga", 0.1667, 0.1667, 0.1704], ["Ga", 0.3333, 0.5, 0.1704], ["Ga", 0.5, 0.8333, 0.1704], ["Ga", 0.5, 0.3333, 0.1704], ["Ga", 0.6667, 0.6667, 0.1704], ["Ga", 0.8333, 1.0, 0.1704], ["Ga", 0.6667, 0.1667, 0.1704], ["Ga", 0.8333, 0.5, 0.1704], ["Ga", 0.0, 0.8333, 0.1704], ["Ga", 1.0, 0.3333, 0.1704], ["N", 0.0, 0.5, 0.1843], ["N", 0.1667, 0.8333, 0.1843], ["N", 0.0, 0.0, 0.1843], ["N", 0.1667, 0.3333, 0.1843], ["N", 0.3333, 0.6667, 0.1843], ["N", 0.3333, 0.1667, 0.1843], ["N", 0.5, 0.5, 0.1843], ["N", 0.6667, 0.8333, 0.1843], ["N", 0.5, 0.0, 0.1843], ["N", 0.6667, 0.3333, 0.1843], ["N", 0.8333, 0.6667, 0.1843], ["N", 0.8333, 0.1667, 0.1843], ["Ga", 0.0, 0.5, 0.2271], ["Ga", 0.1667, 0.8333, 0.2271], ["Ga", 0.0, 0.0, 0.2271], ["Ga", 0.1667, 0.3333, 0.2271], ["Ga", 0.3333, 0.6667, 0.2271], ["Ga", 0.3333, 0.1667, 0.2271], ["Ga", 0.5, 0.5, 0.2271], ["Ga", 0.6667, 0.8333, 0.2271], ["Ga", 0.5, 0.0, 0.2271], ["Ga", 0.6667, 0.3333, 0.2271], ["Ga", 0.8333, 0.6667, 0.2271], ["Ga", 0.8333, 0.1667, 0.2271], ["N", 0.1667, 0.6667, 0.2411], ["N", 0.3333, 1.0, 0.2411], ["N", 0.1667, 0.1667, 0.2411], ["N", 0.3333, 0.5, 0.2411], ["N", 0.5, 0.8333, 0.2411], ["N", 0.5, 0.3333, 0.2411], ["N", 0.6667, 0.6667, 0.2411], ["N", 0.8333, 1.0, 0.2411], ["N", 0.6667, 0.1667, 0.2411], ["N", 0.8333, 0.5, 0.2411], ["N", 0.0, 0.8333, 0.2411], ["N", 1.0, 0.3333, 0.2411], ["H", 0.3333, 1.0, 0.2634], ["H", 0.1667, 0.1667, 0.2634], ["H", 0.3333, 0.5, 0.2634], ["H", 0.5, 0.8333, 0.2634], ["H", 0.6667, 0.6667, 0.2634], ["H", 0.6667, 0.1667, 0.2634], ["H", 0.8333, 0.5, 0.2634], ["H", 0.0, 0.8333, 0.2634], ["H", 1.0, 0.3333, 0.2634], ["O", 0.515, 0.4487, 0.8211], ["O", 0.2263, 0.2682, 0.8415], ["O", 0.8542, 0.1692, 0.6556], ["Zr", 0.2458, 0.1302, 0.8704], ["O", 0.6477, 0.4161, 0.768], ["O", 0.185, 0.6415, 0.7716], ["O", 0.6818, 0.3707, 0.959], ["Y", 0.3572, 0.3677, 0.6811], ["O", 0.9916, 0.5053, 0.654], ["O", 0.9949, 0.6701, 0.8414], ["O", 0.3016, 0.5134, 0.9109], ["O", 0.7114, 0.2363, 0.7083], ["Y", 0.2842, 0.8533, 0.7416], ["O", 0.1496, 0.9491, 0.8973], ["O", 0.3451, 0.1722, 0.9592], ["O", 0.165, 0.8452, 0.6542], ["O", 0.5104, 0.5041, 0.6498], ["O", 0.9923, 0.9935, 0.6547], ["O", 0.4513, 0.5946, 0.6991], ["Y", 0.5708, 0.1366, 0.8675], ["O", 0.8287, 0.169, 0.9592], ["Y", 0.9268, 0.4731, 0.867], ["Y", 0.2033, 0.8181, 0.8657], ["O", 0.2751, 0.6559, 0.6516], ["O", 0.4763, 0.8582, 0.7631], ["Y", 0.6365, 0.0758, 0.7432], ["Y", 0.6571, 0.5902, 0.787], ["O", 0.8936, 0.008, 0.8433], ["O", 0.9562, 0.9981, 0.7826], ["Y", 0.6395, 0.5174, 0.8604], ["Y", 0.5231, 0.7155, 0.7379], ["O", 0.8532, 0.0044, 0.9129], ["Zr", 0.316, 0.3902, 0.8065], ["O", 0.5448, 0.506, 0.9039], ["Y", 0.4893, 0.6632, 0.9323], ["O", 0.5744, 0.4045, 0.7009], ["Y", 0.4682, 0.7889, 0.6734], ["O", 0.3022, 0.7384, 0.7061], ["Y", 0.8298, 0.9972, 0.682], ["O", 0.7161, 0.7015, 0.7367], ["O", 0.9766, 0.4791, 0.9614], ["Zr", 0.9395, 0.8867, 0.8191], ["Y", 0.9446, 0.8276, 0.745], ["O", 0.7097, 0.3766, 0.8484], ["Y", 0.1496, 0.0048, 0.6838], ["O", 0.6949, 0.1279, 0.8304], ["Y", 0.1579, 0.5706, 0.9322], ["O", 0.6887, 0.1614, 0.9091], ["O", 0.1895, 0.3467, 0.9599], ["Y", 0.0137, 0.4176, 0.7553], ["O", 0.8423, 0.6838, 0.9613], ["O", 0.7957, 0.4645, 0.9064], ["O", 0.9217, 0.4795, 0.7924], ["Y", 0.4714, 0.2629, 0.7424], ["O", 0.979, 0.9959, 0.7158], ["O", 0.1303, 0.9663, 0.8367], ["O", 0.8158, 0.213, 0.7721], ["Y", 0.3528, 0.0135, 0.9304], ["Y", 0.9874, 0.8605, 0.9328], ["Y", 0.3697, 0.7148, 0.8008], ["O", 0.5059, 0.9811, 0.6522], ["O", 0.6726, 0.8161, 0.6553], ["Y", 0.0192, 0.1917, 0.9329], ["O", 0.4007, 0.9455, 0.8882], ["O", 0.4277, 0.0541, 0.7199], ["O", 0.1378, 0.6202, 0.8864], ["O", 0.4089, 0.2033, 0.8993], ["Y", 0.9075, 0.1773, 0.8154], ["O", 0.1204, 0.3274, 0.7837], ["Zr", 0.8172, 0.3305, 0.9348], ["O", 0.3397, 0.1683, 0.6563], ["Y", 0.112, 0.1741, 0.7495], ["O", 0.4024, 0.1412, 0.8429], ["O", 0.1755, 0.2313, 0.8985], ["O", 0.1804, 0.3377, 0.6543], ["O", 0.5813, 0.8388, 0.9018], ["Zr", 0.6716, 0.9913, 0.9327], ["Y", 0.7917, 0.4407, 0.6868], ["Zr", 0.1328, 0.6836, 0.6804], ["O", 0.9956, 0.3471, 0.8461], ["O", 0.0528, 0.2936, 0.7216], ["Y", 0.1881, 0.4164, 0.8704], ["O", 0.6563, 0.8388, 0.9605], ["Y", 0.7586, 0.8626, 0.8774], ["O", 0.6378, 0.914, 0.7107], ["Zr", 0.0529, 0.6807, 0.7994], ["O", 0.2681, 0.821, 0.8192], ["O", 0.1442, 0.8797, 0.7728], ["Zr", 0.705, 0.5443, 0.9331], ["Y", 0.3576, 0.3342, 0.9301], ["O", 0.5266, 0.5134, 0.9598], ["O", 0.0162, 0.025, 0.961], ["O", 0.8287, 0.6373, 0.6585], ["Y", 0.3123, 0.0479, 0.8023], ["O", 0.3085, 0.2294, 0.7777], ["O", 0.7428, 0.7243, 0.8367], ["Y", 0.6994, 0.298, 0.8007], ["O", 0.8893, 0.7192, 0.7887], ["O", 0.3397, 0.6792, 0.9602], ["Y", 0.6575, 0.6311, 0.6824], ["O", 0.5172, 0.0041, 0.9578], ["O", 0.0957, 0.8122, 0.7117], ["Y", 0.5216, 0.1504, 0.6771], ["O", 0.8036, 0.7191, 0.9031], ["O", 0.2707, 0.2023, 0.7154], ["O", 0.3096, 0.5438, 0.8316], ["O", 0.4524, 0.5833, 0.7778], ["O", 0.6764, 0.317, 0.6507], ["O", 0.5077, 0.1299, 0.7759], ["Y", 0.0206, 0.3466, 0.6785], ["O", 0.0007, 0.5144, 0.7095], ["O", 0.9888, 0.362, 0.9104], ["O", 0.1634, 0.8374, 0.9551]]}, "structure_after_r2scan": {"lattice_angstrom": [[9.567, 5.524, 0.0], [-9.567, 5.524, 0.0], [0.0, 0.0, 45.737]], "sites_fractional": [["Ga", 0.9965, 0.499, 0.6129], ["Ga", 0.1661, 0.8345, 0.6138], ["Ga", 0.9986, 0.9978, 0.6157], ["Ga", 0.1688, 0.331, 0.6131], ["Ga", 0.3189, 0.6569, 0.612], ["Ga", 0.3331, 0.1655, 0.6144], ["Ga", 0.503, 0.5015, 0.6102], ["Ga", 0.6704, 0.8289, 0.6142], ["Ga", 0.5005, 0.9933, 0.6118], ["Ga", 0.665, 0.3284, 0.6119], ["Ga", 0.833, 0.6593, 0.6172], ["Ga", 0.8331, 0.1658, 0.6151], ["N", 0.1594, 0.6666, 0.5983], ["N", 0.3343, 0.9992, 0.5998], ["N", 0.1657, 0.1624, 0.6], ["N", 0.3315, 0.4978, 0.5984], ["N", 0.4977, 0.8226, 0.6002], ["N", 0.498, 0.3296, 0.5989], ["N", 0.6745, 0.6678, 0.5992], ["N", 0.833, 0.9995, 0.6006], ["N", 0.6675, 0.1613, 0.5989], ["N", 0.8305, 0.497, 0.5993], ["N", 0.9962, 0.8298, 0.6012], ["N", 0.0004, 0.3324, 0.6003], ["Ga", 0.1653, 0.667, 0.5562], ["Ga", 0.3331, 0.0001, 0.5569], ["Ga", 0.1664, 0.1657, 0.5572], ["Ga", 0.3327, 0.4996, 0.5562], ["Ga", 0.5002, 0.8314, 0.557], ["Ga", 0.4994, 0.3321, 0.5565], ["Ga", 0.6693, 0.6678, 0.5568], ["Ga", 0.8336, 0.0003, 0.5575], ["Ga", 0.6676, 0.1661, 0.5566], ["Ga", 0.8331, 0.5008, 0.5569], ["Ga", 0.9986, 0.8324, 0.5579], ["Ga", 0.9998, 0.3331, 0.5572], ["N", 0.0, 0.5, 0.5427], ["N", 0.1667, 0.8333, 0.5427], ["N", 0.0, 0.0, 0.5427], ["N", 0.1667, 0.3333, 0.5427], ["N", 0.3333, 0.6667, 0.5427], ["N", 0.3333, 0.1667, 0.5427], ["N", 0.5, 0.5, 0.5427], ["N", 0.6667, 0.8333, 0.5427], ["N", 0.5, 0.0, 0.5427], ["N", 0.6667, 0.3333, 0.5427], ["N", 0.8333, 0.6667, 0.5427], ["N", 0.8333, 0.1667, 0.5427], ["Ga", 0.0, 0.5, 0.4999], ["Ga", 0.1667, 0.8333, 0.4999], ["Ga", 0.0, 0.0, 0.4999], ["Ga", 0.1667, 0.3333, 0.4999], ["Ga", 0.3333, 0.6667, 0.4999], ["Ga", 0.3333, 0.1667, 0.4999], ["Ga", 0.5, 0.5, 0.4999], ["Ga", 0.6667, 0.8333, 0.4999], ["Ga", 0.5, 0.0, 0.4999], ["Ga", 0.6667, 0.3333, 0.4999], ["Ga", 0.8333, 0.6667, 0.4999], ["Ga", 0.8333, 0.1667, 0.4999], ["N", 0.1667, 0.6667, 0.4859], ["N", 0.3333, 1.0, 0.4859], ["N", 0.1667, 0.1667, 0.4859], ["N", 0.3333, 0.5, 0.4859], ["N", 0.5, 0.8333, 0.4859], ["N", 0.5, 0.3333, 0.4859], ["N", 0.6667, 0.6667, 0.4859], ["N", 0.8333, 1.0, 0.4859], ["N", 0.6667, 0.1667, 0.4859], ["N", 0.8333, 0.5, 0.4859], ["N", 0.0, 0.8333, 0.4859], ["N", 1.0, 0.3333, 0.4859], ["Ga", 0.1667, 0.6667, 0.4431], ["Ga", 0.3333, 1.0, 0.4431], ["Ga", 0.1667, 0.1667, 0.4431], ["Ga", 0.3333, 0.5, 0.4431], ["Ga", 0.5, 0.8333, 0.4431], ["Ga", 0.5, 0.3333, 0.4431], ["Ga", 0.6667, 0.6667, 0.4431], ["Ga", 0.8333, 1.0, 0.4431], ["Ga", 0.6667, 0.1667, 0.4431], ["Ga", 0.8333, 0.5, 0.4431], ["Ga", 0.0, 0.8333, 0.4431], ["Ga", 1.0, 0.3333, 0.4431], ["N", 0.0, 0.5, 0.4291], ["N", 0.1667, 0.8333, 0.4291], ["N", 0.0, 0.0, 0.4291], ["N", 0.1667, 0.3333, 0.4291], ["N", 0.3333, 0.6667, 0.4291], ["N", 0.3333, 0.1667, 0.4291], ["N", 0.5, 0.5, 0.4291], ["N", 0.6667, 0.8333, 0.4291], ["N", 0.5, 0.0, 0.4291], ["N", 0.6667, 0.3333, 0.4291], ["N", 0.8333, 0.6667, 0.4291], ["N", 0.8333, 0.1667, 0.4291], ["Ga", 0.0, 0.5, 0.3863], ["Ga", 0.1667, 0.8333, 0.3863], ["Ga", 0.0, 0.0, 0.3863], ["Ga", 0.1667, 0.3333, 0.3863], ["Ga", 0.3333, 0.6667, 0.3863], ["Ga", 0.3333, 0.1667, 0.3863], ["Ga", 0.5, 0.5, 0.3863], ["Ga", 0.6667, 0.8333, 0.3863], ["Ga", 0.5, 0.0, 0.3863], ["Ga", 0.6667, 0.3333, 0.3863], ["Ga", 0.8333, 0.6667, 0.3863], ["Ga", 0.8333, 0.1667, 0.3863], ["N", 0.1667, 0.6667, 0.3723], ["N", 0.3333, 1.0, 0.3723], ["N", 0.1667, 0.1667, 0.3723], ["N", 0.3333, 0.5, 0.3723], ["N", 0.5, 0.8333, 0.3723], ["N", 0.5, 0.3333, 0.3723], ["N", 0.6667, 0.6667, 0.3723], ["N", 0.8333, 1.0, 0.3723], ["N", 0.6667, 0.1667, 0.3723], ["N", 0.8333, 0.5, 0.3723], ["N", 0.0, 0.8333, 0.3723], ["N", 1.0, 0.3333, 0.3723], ["H", 0.3333, 1.0, 0.35], ["H", 0.1667, 0.1667, 0.35], ["H", 0.3333, 0.5, 0.35], ["H", 0.5, 0.8333, 0.35], ["H", 0.6667, 0.6667, 0.35], ["H", 0.6667, 0.1667, 0.35], ["H", 0.8333, 0.5, 0.35], ["H", 0.0, 0.8333, 0.35], ["H", 1.0, 0.3333, 0.35], ["Ga", 0.9967, 0.4995, 0.0011], ["Ga", 0.1665, 0.8347, 0.9966], ["Ga", 0.0038, 0.0068, 0.0006], ["Ga", 0.1721, 0.3379, 0.9995], ["Ga", 0.3347, 0.6713, 0.0], ["Ga", 0.3332, 0.1678, 0.9989], ["Ga", 0.503, 0.5035, 0.0006], ["Ga", 0.6664, 0.8352, 0.0005], ["Ga", 0.5009, 0.0008, 0.9986], ["Ga", 0.6658, 0.3394, 0.0002], ["Ga", 0.8364, 0.6715, 0.0019], ["Ga", 0.8337, 0.1687, 0.001], ["N", 0.165, 0.6688, 0.013], ["N", 0.3334, 0.9997, 0.0125], ["N", 0.1706, 0.1715, 0.0144], ["N", 0.337, 0.5052, 0.014], ["N", 0.5007, 0.8368, 0.0144], ["N", 0.4991, 0.3349, 0.0139], ["N", 0.6685, 0.6702, 0.0145], ["N", 0.8335, 0.0023, 0.0141], ["N", 0.6666, 0.171, 0.0131], ["N", 0.8326, 0.5028, 0.0149], ["N", 0.0045, 0.8387, 0.0136], ["N", 0.002, 0.3341, 0.014], ["Ga", 0.1667, 0.6678, 0.0561], ["Ga", 0.333, 0.9995, 0.0557], ["Ga", 0.1677, 0.1677, 0.0566], ["Ga", 0.3337, 0.5006, 0.0565], ["Ga", 0.4999, 0.834, 0.0567], ["Ga", 0.4995, 0.3332, 0.0566], ["Ga", 0.6667, 0.6672, 0.057], ["Ga", 0.8334, 0.0001, 0.0568], ["Ga", 0.6661, 0.1669, 0.0563], ["Ga", 0.8331, 0.5001, 0.0572], ["Ga", 0.0017, 0.8345, 0.0564], ["Ga", 0.0008, 0.3333, 0.0567], ["N", 0.0, 0.5, 0.0708], ["N", 0.1667, 0.8333, 0.0708], ["N", 0.0, 0.0, 0.0708], ["N", 0.1667, 0.3333, 0.0708], ["N", 0.3333, 0.6667, 0.0708], ["N", 0.3333, 0.1667, 0.0708], ["N", 0.5, 0.5, 0.0708], ["N", 0.6667, 0.8333, 0.0708], ["N", 0.5, 0.0, 0.0708], ["N", 0.6667, 0.3333, 0.0708], ["N", 0.8333, 0.6667, 0.0708], ["N", 0.8333, 0.1667, 0.0708], ["Ga", 0.0, 0.5, 0.1136], ["Ga", 0.1667, 0.8333, 0.1136], ["Ga", 0.0, 0.0, 0.1136], ["Ga", 0.1667, 0.3333, 0.1136], ["Ga", 0.3333, 0.6667, 0.1136], ["Ga", 0.3333, 0.1667, 0.1136], ["Ga", 0.5, 0.5, 0.1136], ["Ga", 0.6667, 0.8333, 0.1136], ["Ga", 0.5, 0.0, 0.1136], ["Ga", 0.6667, 0.3333, 0.1136], ["Ga", 0.8333, 0.6667, 0.1136], ["Ga", 0.8333, 0.1667, 0.1136], ["N", 0.1667, 0.6667, 0.1276], ["N", 0.3333, 1.0, 0.1276], ["N", 0.1667, 0.1667, 0.1276], ["N", 0.3333, 0.5, 0.1276], ["N", 0.5, 0.8333, 0.1276], ["N", 0.5, 0.3333, 0.1276], ["N", 0.6667, 0.6667, 0.1276], ["N", 0.8333, 1.0, 0.1276], ["N", 0.6667, 0.1667, 0.1276], ["N", 0.8333, 0.5, 0.1276], ["N", 0.0, 0.8333, 0.1276], ["N", 1.0, 0.3333, 0.1276], ["Ga", 0.1667, 0.6667, 0.1704], ["Ga", 0.3333, 1.0, 0.1704], ["Ga", 0.1667, 0.1667, 0.1704], ["Ga", 0.3333, 0.5, 0.1704], ["Ga", 0.5, 0.8333, 0.1704], ["Ga", 0.5, 0.3333, 0.1704], ["Ga", 0.6667, 0.6667, 0.1704], ["Ga", 0.8333, 1.0, 0.1704], ["Ga", 0.6667, 0.1667, 0.1704], ["Ga", 0.8333, 0.5, 0.1704], ["Ga", 0.0, 0.8333, 0.1704], ["Ga", 1.0, 0.3333, 0.1704], ["N", 0.0, 0.5, 0.1843], ["N", 0.1667, 0.8333, 0.1843], ["N", 0.0, 0.0, 0.1843], ["N", 0.1667, 0.3333, 0.1843], ["N", 0.3333, 0.6667, 0.1843], ["N", 0.3333, 0.1667, 0.1843], ["N", 0.5, 0.5, 0.1843], ["N", 0.6667, 0.8333, 0.1843], ["N", 0.5, 0.0, 0.1843], ["N", 0.6667, 0.3333, 0.1843], ["N", 0.8333, 0.6667, 0.1843], ["N", 0.8333, 0.1667, 0.1843], ["Ga", 0.0, 0.5, 0.2271], ["Ga", 0.1667, 0.8333, 0.2271], ["Ga", 0.0, 0.0, 0.2271], ["Ga", 0.1667, 0.3333, 0.2271], ["Ga", 0.3333, 0.6667, 0.2271], ["Ga", 0.3333, 0.1667, 0.2271], ["Ga", 0.5, 0.5, 0.2271], ["Ga", 0.6667, 0.8333, 0.2271], ["Ga", 0.5, 0.0, 0.2271], ["Ga", 0.6667, 0.3333, 0.2271], ["Ga", 0.8333, 0.6667, 0.2271], ["Ga", 0.8333, 0.1667, 0.2271], ["N", 0.1667, 0.6667, 0.2411], ["N", 0.3333, 1.0, 0.2411], ["N", 0.1667, 0.1667, 0.2411], ["N", 0.3333, 0.5, 0.2411], ["N", 0.5, 0.8333, 0.2411], ["N", 0.5, 0.3333, 0.2411], ["N", 0.6667, 0.6667, 0.2411], ["N", 0.8333, 1.0, 0.2411], ["N", 0.6667, 0.1667, 0.2411], ["N", 0.8333, 0.5, 0.2411], ["N", 0.0, 0.8333, 0.2411], ["N", 1.0, 0.3333, 0.2411], ["H", 0.3333, 1.0, 0.2634], ["H", 0.1667, 0.1667, 0.2634], ["H", 0.3333, 0.5, 0.2634], ["H", 0.5, 0.8333, 0.2634], ["H", 0.6667, 0.6667, 0.2634], ["H", 0.6667, 0.1667, 0.2634], ["H", 0.8333, 0.5, 0.2634], ["H", 0.0, 0.8333, 0.2634], ["H", 1.0, 0.3333, 0.2634], ["O", 0.501, 0.4423, 0.8215], ["O", 0.2097, 0.2578, 0.8405], ["O", 0.8532, 0.1748, 0.6562], ["Zr", 0.2379, 0.1257, 0.8696], ["O", 0.6262, 0.4045, 0.7689], ["O", 0.1696, 0.6302, 0.771], ["O", 0.6779, 0.3698, 0.9593], ["Y", 0.3638, 0.3714, 0.6792], ["O", 0.9871, 0.5004, 0.6538], ["O", 0.9835, 0.663, 0.8411], ["O", 0.2962, 0.5097, 0.91], ["O", 0.6598, 0.2253, 0.7133], ["Y", 0.2721, 0.8454, 0.7411], ["O", 0.1429, 0.9471, 0.8969], ["O", 0.341, 0.1707, 0.9588], ["O", 0.164, 0.843, 0.6547], ["O", 0.5162, 0.5187, 0.6492], ["O", 0.9966, 0.0008, 0.656], ["O", 0.449, 0.5935, 0.6983], ["Y", 0.5607, 0.1336, 0.8677], ["O", 0.8235, 0.1669, 0.9591], ["Y", 0.917, 0.4683, 0.8672], ["Y", 0.1933, 0.8133, 0.8653], ["O", 0.2719, 0.6507, 0.6514], ["O", 0.464, 0.8496, 0.7628], ["Y", 0.6336, 0.0667, 0.7453], ["Y", 0.6435, 0.5832, 0.7872], ["O", 0.8809, 0.9991, 0.8429], ["O", 0.946, 0.9876, 0.7822], ["Y", 0.6273, 0.5092, 0.8604], ["Y", 0.5116, 0.7078, 0.7377], ["O", 0.8459, 0.0048, 0.9124], ["Zr", 0.3035, 0.3795, 0.8054], ["O", 0.5405, 0.5054, 0.904], ["Y", 0.4833, 0.6604, 0.9319], ["O", 0.5741, 0.4132, 0.7003], ["Y", 0.4658, 0.7833, 0.6731], ["O", 0.2963, 0.7324, 0.7057], ["Y", 0.8364, 0.0076, 0.6845], ["O", 0.7053, 0.6967, 0.7376], ["O", 0.9721, 0.4758, 0.9612], ["Zr", 0.9277, 0.8778, 0.819], ["Y", 0.9339, 0.815, 0.7454], ["O", 0.6999, 0.3708, 0.848], ["Y", 0.1541, 0.0028, 0.6862], ["O", 0.6825, 0.1212, 0.8305], ["Y", 0.1521, 0.565, 0.9317], ["O", 0.6762, 0.1581, 0.9097], ["O", 0.1847, 0.3455, 0.9594], ["Y", 0.9936, 0.4042, 0.7551], ["O", 0.8406, 0.682, 0.9614], ["O", 0.7884, 0.4617, 0.9064], ["O", 0.9038, 0.4703, 0.7911], ["Y", 0.4634, 0.2567, 0.74], ["O", 0.9795, 0.9842, 0.7164], ["O", 0.1199, 0.96, 0.8364], ["O", 0.8024, 0.2044, 0.7738], ["Y", 0.3483, 0.0117, 0.9301], ["Y", 0.9849, 0.8592, 0.9332], ["Y", 0.353, 0.7024, 0.8001], ["O", 0.5021, 0.974, 0.6518], ["O", 0.6785, 0.8242, 0.656], ["Y", 0.014, 0.1895, 0.9325], ["O", 0.3909, 0.9418, 0.8876], ["O", 0.3609, 0.0368, 0.7142], ["O", 0.1282, 0.6162, 0.8862], ["O", 0.404, 0.2021, 0.898], ["Y", 0.8958, 0.1707, 0.8163], ["O", 0.1088, 0.322, 0.7816], ["Zr", 0.8101, 0.3274, 0.9348], ["O", 0.3374, 0.168, 0.6558], ["Y", 0.0966, 0.1652, 0.7488], ["O", 0.3945, 0.1355, 0.8414], ["O", 0.1699, 0.2277, 0.898], ["O", 0.1841, 0.3383, 0.6534], ["O", 0.5745, 0.8372, 0.9019], ["Zr", 0.6658, 0.9894, 0.9328], ["Y", 0.7798, 0.4284, 0.6866], ["Zr", 0.1254, 0.6778, 0.6802], ["O", 0.9849, 0.3428, 0.8458], ["O", 0.9854, 0.2422, 0.72], ["Y", 0.1784, 0.4107, 0.8698], ["O", 0.6516, 0.8364, 0.9603], ["Y", 0.7511, 0.8573, 0.8779], ["O", 0.6327, 0.9131, 0.7111], ["Zr", 0.0398, 0.671, 0.7991], ["O", 0.2549, 0.811, 0.8187], ["O", 0.1306, 0.867, 0.7727], ["Zr", 0.7009, 0.5439, 0.9334], ["Y", 0.3526, 0.3317, 0.9294], ["O", 0.5216, 0.5116, 0.9597], ["O", 0.0108, 0.0241, 0.9608], ["O", 0.8243, 0.6286, 0.6584], ["Y", 0.2988, 0.0393, 0.8013], ["O", 0.2943, 0.218, 0.7773], ["O", 0.7308, 0.7161, 0.8369], ["Y", 0.6821, 0.2889, 0.801], ["O", 0.8751, 0.7086, 0.7889], ["O", 0.3334, 0.6748, 0.9599], ["Y", 0.6621, 0.6373, 0.6829], ["O", 0.5105, 0.0006, 0.9579], ["O", 0.0771, 0.7906, 0.7118], ["Y", 0.5047, 0.1345, 0.6766], ["O", 0.7992, 0.7196, 0.9042], ["O", 0.2618, 0.2223, 0.7153], ["O", 0.2945, 0.5329, 0.8304], ["O", 0.4374, 0.5716, 0.777], ["O", 0.6647, 0.3045, 0.6512], ["O", 0.4903, 0.1137, 0.7727], ["Y", 0.0268, 0.3476, 0.6781], ["O", 0.9915, 0.4981, 0.7092], ["O", 0.9805, 0.3573, 0.9098], ["O", 0.1612, 0.8389, 0.9553]]}, "definitions": "The barrier for holes is the channel's valence edge less the insulator's, and that for electrons is the insulator's conduction edge less the channel's. By our own rule, the glass's valence edge passes over one filled level for every 20 anions, which in oxides usually puts it 0.2 to 0.7 eV under the highest, and with nitrogen can put it further. Its conduction edge passes over up to as many empty levels that are spread over fewer than ten atoms.", "run_times": ["r²SCAN and HSE06 on the channel's crystal (4 atoms): 11 s on 16 vCPUs (Intel Xeon).", "melt, quench and vibrations of the glass with PET-MAD, 6 runs (104 atoms): 812 to 2,100 s each on 4 vCPUs (AMD EPYC, Intel Xeon).", "r²SCAN relaxation of the glass in the DFT code, 6 runs (104 atoms): 89 to 534 s each on 16 vCPUs (AMD EPYC).", "levels of the glass in the DFT code, once with HSE06 and twice with dielectric-dependent PBE0, 6 runs (104 atoms): 220 to 393 s each on 16 vCPUs (AMD EPYC).", "melt and quench of the insulator on the channel with PET-MAD, 10 runs (281 atoms): 945 to 1,858 s each on 16 vCPUs (AMD EPYC, Intel Xeon).", "r²SCAN relaxation of the stack in the DFT code, 10 runs (371 atoms): 319 to 731 s each on 16 vCPUs (AMD EPYC, Intel Xeon)."]}